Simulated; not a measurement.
{"formula": "Sr3Au4In7", "space_group": "C2/m", "property": "orbital make-up of the electronic states", "method": {"name": "r²SCAN, with Löwdin's projections of the states", "program": "our DFT code", "known_error": "In our tests on 61 crystals, our DFT code and VASP agreed within 0.05 eV on a centre and 1 point on a share nine times in ten, but another choice of orbitals often changes a share by 10 to 60% of itself, and typically moves a centre by 0.1 eV, or by 0.3 for an early metal's d and 0.7 for a metal's p."}, "notes": ["Our DFT code projects the states on free atoms' orbitals, made orthogonal by Löwdin's method, and our own script averages over energy, so counts and shares are approximate.", "A shell's centre is the mean energy of the middle 80% of its filled states, over all its element's atoms, and its marks are the means around their 10% and 90% points. Its count includes its share of the bonds, so a formally empty shell has one too.", "Energies are from the Fermi level, and states are counted down to −12 eV, or −17 for In 5s and In 5p. A shell may have gaps between its marks, so its centre is a mean and needn't be a level. Weight in a distant band can pull a mark far out, and the centre too.", "Densities of states are of both spins, and are converged to about 5%, except beside narrow peaks and in dips. Those at the Fermi level are averaged over about 0.1 eV, so beside a steep edge they take in its tail.", "The rest of the states lies in shells that aren't named, such as most elements' outer s, or in no orbital, as between the atoms. Most metals' empty p shells aren't projected on, so their neighbours' counts and shares take in part of that weight.", "The empty d shell of Sr is projected on for the shares, and not for the counts.", "The d shell of Sr is wide enough to take in part of the neighbours' states, so its weight at the Fermi level can be too high.", "These states are calculated without spin–orbit coupling, which would split Au 5d and In 5p."], "structure": {"cell": {"a": 17.37, "b": 4.653, "c": 10.581, "beta": 125.13}, "sites": [["Sr", "2a", 0, 0, 0], ["Sr", "4i", 0.307, 0, 0.3019], ["Au", "4i", 0.1238, 0, 0.8443], ["Au", "4i", 0.3396, 0, 0.7251], ["In", "2c", 0, 0, 0.5], ["In", "4i", 0.1575, 0, 0.4253], ["In", "4i", 0.3222, 0, 0.9722], ["In", "4i", 0.4962, 0, 0.7087]], "relaxed_in": "r²SCAN", "starting_structure": "a calculated one from the Alexandria database"}, "values": {"filled_shells": {"Au 5d": {"electrons_per_atom": 9.7, "centre_eV": -4.91, "lower_mark_eV": -5.7, "upper_mark_eV": -4.0}, "In 5s": {"electrons_per_atom": 1.3, "centre_eV": -5.5, "lower_mark_eV": -8.4, "upper_mark_eV": -1.6}, "In 5p": {"electrons_per_atom": 2.4, "centre_eV": -2.89, "lower_mark_eV": -6.8, "upper_mark_eV": -0.4}}, "states_at_the_fermi_level_per_eV_per_atom": 0.41, "mean_states_per_eV_per_atom_in_ranges_from_the_fermi_level": {"−1.5 to 0 eV": 0.42, "−0.3 to 0 eV": 0.38, "0 to 0.3 eV": 0.41, "0 to 1.5 eV": 0.38}, "shares_at_the_fermi_level_percent": {"In 5p": 51, "Sr 4d": 25, "In 5s": 8, "Au 5d": 5, "the rest": 10}, "states_at_the_fermi_level_per_eV_per_atom_of_its_element": {"Sr 4d": 0.48, "Au 5d": 0.073, "In 5s": 0.068, "In 5p": 0.42}}, "ground_state": {"method": "r²SCAN", "program": "our DFT code", "energy_above_hull_meV_per_atom": 12, "magnetic_order": "none"}, "notes_on_the_results": {"notes": ["Within 1.5 eV of the Fermi level the density of states, per eV and atom and averaged over about 0.1 eV, is highest (0.45) at −0.90 eV. Within 1.5 eV of the Fermi level it is lowest (0.32) at the upper end of that range."]}, "run_times": {"this_property": ["Our DFT code, r²SCAN single point with density of states, 2 runs (14 atoms, 8×8×8 k-mesh, 16×16×16 k-mesh for the density of states): 3.8 to 4.1 min each on 16 vCPUs (AMD EPYC).", "Of these, the runs added for the analysis of the shells (methods run: r²SCAN) used 60 vCPU-minutes.", "Of these, the runs added for the analysis of the Fermi level (methods run: r²SCAN) used 65 vCPU-minutes.", "A calculation may also rest on runs that weren't added for it."]}}